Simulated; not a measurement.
{"formula": "LaSc3Fe", "space_group": "Pm-3m", "property": "magnetic ordering temperature, exchange couplings and magnons", "method": {"name": "r²SCAN linear response, with a classical Monte Carlo", "program": "The DFT code and UppASD 6.0.2"}, "notes": ["The spins are turned slightly, with all the electrons free to relax, and the energy is mapped on E = −Σ J e·e over pairs of unit vectors, so a positive J favours parallel spins.", "The model leaves out anisotropy, which can hold a collinear order against a small gain.", "The Curie–Weiss temperature is much rougher than an ordering temperature, and can have the wrong sign where couplings compete.", "A coupling's neighbours are the number of such pairs that an atom of its first site has, on average.", "The remaining notes are on the crystal's structure and ground state.", "r²SCAN puts the magnetic metals Cr, Fe and Co too low in energy beside many of their compounds, so one that has been made can seem unstable, most of all where that element is among its competing phases.", "r²SCAN can give a metal moments that are too large, or that the real one lacks, and can choose the wrong order."], "caution": "Some of these results are doubtful; see the notes after them.", "structure": {"cell": {"a": 4.983}, "sites": [["La", "1a", 0, 0, 0], ["Sc", "3c", 0, 0.5, 0.5], ["Fe", "1b", 0.5, 0.5, 0.5]], "relaxed_in": "r²SCAN", "starting_structure": "a calculated one from the Alexandria database"}, "values": {"neel_temperature_K": null, "mean_field_temperature_K": null, "curie_weiss_temperature_K": 18, "model_keeps_the_order": false, "magnon_bandwidth_meV": null, "mean_spins_by_hirshfeld_partitioning_μB": {"Fe": 0.85}, "chief_couplings": [{"pair": "Fe–Fe", "distance_Å": 4.98, "neighbours": 6, "spins": "33% opposed", "J_meV": 2.47}, {"pair": "Fe–Fe", "distance_Å": 7.05, "neighbours": 12, "spins": "67% opposed", "J_meV": -0.61}, {"pair": "Fe–Fe", "distance_Å": 8.63, "neighbours": 8, "spins": "opposed", "J_meV": -2.07}, {"pair": "Fe–Fe", "distance_Å": 9.97, "neighbours": 6, "spins": "parallel", "J_meV": 0.45}, {"pair": "Fe–Fe", "distance_Å": 11.14, "neighbours": 8, "spins": "opposed", "J_meV": 0.41}, {"pair": "Fe–Fe", "distance_Å": 11.14, "neighbours": 16, "spins": "parallel", "J_meV": 0.27}, {"pair": "Fe–Fe", "distance_Å": 12.2, "neighbours": 16, "spins": "opposed", "J_meV": 0.34}, {"pair": "Fe–Fe", "distance_Å": 12.2, "neighbours": 8, "spins": "parallel", "J_meV": 0.17}]}, "ground_state": {"method": "r²SCAN", "program": "dft", "energy_above_hull_meV_per_atom": 127, "magnetic_order": "antiferromagnetic"}, "notes_on_the_results": {"notes": ["In this calculation it is a metal. The moment on Sc (0.24 μB) counts as induced, and not as a spin. Induced moments are by Hirshfeld's partitioning. The spins of Fe are given the atoms' own moments, by Hirshfeld's partitioning, since the DFT code's figure for the moment that turns with each is much smaller, or of the other sign. The magnons depend on that choice, and are rough.", "All of one atom's couplings add up to: Fe +20.8 meV. In such a sum each counts as positive where it favours this order. The model fades them out between 12 and 24 Å, and each sum is of the faded ones, though the chief couplings are given whole. Pairs that the crystal's symmetry relates have different couplings in this order, which no Heisenberg model on a rigid lattice would give. The couplings are therefore averaged, and then add up to: Fe +25.5 meV. In the model, parallel spins lie 10 meV per spin above this order, with the structure held.", "In the model this order is stable against every small turn, so no spiral, canting or other order lies lower. That is for the averaged couplings. With those that were calculated, a small turn lowers this order's energy markedly, so a canted state or another order may lie lower.", "In a classical Monte Carlo (UppASD) it orders at 76 K, against 99 K in mean field. Moments this small change their size as they turn, which the model leaves out, so the temperatures may be wrong by a factor of two or more. Couplings that oppose this order cancel 41% of those that favour it. The Monte Carlo's figure is sensitive to errors in that share.", "Magnons, by UppASD's linear spin-wave theory without anisotropy: their band is 93 meV wide, and long waves travel at 31 km/s in the fastest direction. The long waves' speed in the slowest direction couldn't be settled. The higher magnons would be broadened by the electrons' spin flips. The model holds these small moments at a fixed size, so its magnons may be far off.", "Since the couplings that were calculated leave this order far from stable, neither its ordering temperatures nor its magnons count as values.", "The response is on a k-mesh of 432 points, with a smearing of 0.1 eV.", "A metal's distant couplings converge slowly. In our test on 142 metals of up to 16 atoms, by the force theorem, a k-mesh 1.5 times as fine, with the couplings faded out by 36 Å, changed the mean-field temperature by a median 1%. It changed those stiffnesses and magnon speeds that we would give as values by a median 3%, and one in ten by over 14%, and it reversed the order's stability against small turns in 9 of the metals.", "With all its spins parallel, the crystal lies 4.3 meV per spin above this order in r²SCAN, which is far less than in the model. The long magnons' speed rests on that energy, so the model's is doubtful."]}, "run_times": {"this_property": ["r²SCAN single point (10 atoms, 64 k-points, spin-polarised, light settings): 23 s on 4 vCPUs (Intel Xeon).", "r²SCAN single point with exchange couplings (10 atoms, 432 k-points, spin-polarised): 7.7 min on 16 vCPUs (Intel Xeon).", "UppASD, classical Heisenberg Monte Carlo temperature scan with the model's ground state and spin waves (2 spins and 460 couplings per cell, supercells of some thousands of spins): 3.7 min on 2 vCPUs (AMD EPYC).", "Together these used 2.2 vCPU-hours."]}}